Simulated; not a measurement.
{"formula": "BN", "space_group": "R3m", "property": "electric field gradients and quadrupole couplings", "method": {"name": "r²SCAN+rVV10", "program": "dft", "known_error": "In our tests on 74 crystals, 83 quadrupole couplings of various elements lay typically 10% from the measured ones, and within 25% four times in five, though small ones can be far off."}, "notes": ["The gradients are for atoms at rest. Vzz is the tensor's principal value of largest size. A coupling is the size of eQVzz/h, for the isotope's tabulated quadrupole moment Q (Stone, IAEA, INDC(NDS)-0833, 2021).", "The remaining notes are on the crystal's structure and ground state.", "The gap in r²SCAN+rVV10 is typically 20 to 30% too narrow, by our tests."], "structure": {"cell": {"a": 2.5, "c": 9.759}, "sites": [["B", "3a", 0, 0, 0], ["N", "3a", 0, 0, 0.333]], "relaxed_in": "r²SCAN+rVV10", "starting_structure": "a calculated one from the Materials Project"}, "values": {"sites": {"B": {"Vzz_1e21_V_per_m2": 2.93, "asymmetry": 0.0, "Vzz_axis": "along c", "isotope": "11B", "quadrupole_coupling_size_MHz": 2.87, "highest_NQR_line_MHz": 1.44}, "N": {"Vzz_1e21_V_per_m2": -0.22, "asymmetry": 0.0, "isotope": "14N", "quadrupole_coupling_size_MHz": 0.108, "highest_NQR_line_MHz": 0.081}}}, "measured": ["Measured on BN (P63/mmc): quadrupole coupling 2.922 MHz (for B, for ¹¹B, at room temperature, by nuclear quadrupole resonance, on a flake about 30 nm thick)."], "ground_state": {"method": "r²SCAN+rVV10", "program": "dft", "energy_above_hull_meV_per_atom": 0, "magnetic_order": "none"}, "notes_on_the_results": {"notes": ["By Löwdin's projections, B's p orbital along the axis of Vzz holds 0.51 electrons, and the two across it 0.69 each on average. These counts move charge from anions to cations, so they compare only between sites with like neighbours, and to about 0.03 electron. In our tests an imbalance of under 0.2 electron followed the gradient poorly."]}, "run_times": {"this_property": ["r²SCAN+rVV10 single point with electric field gradients (2 atoms, 2,560 k-points): 3 s on 4 vCPUs (AMD EPYC).", "r²SCAN+rVV10 single point (2 atoms, 2,560 k-points): 4 s on 4 vCPUs (AMD EPYC).", "Together these used 28 vCPU-seconds."]}}